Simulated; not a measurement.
{"formula": "BaBrCl", "space_group": "Pnma", "property": "Bader charges", "method": {"name": "r²SCAN+rVV10, with Bader's analysis of the density", "program": "our DFT code", "known_error": "In our tests on over 100 crystals, our DFT code's and VASP's mean charges of an element differed by 0.01 e in the median, and by about 0.3 e at most, in perchlorates, where our DFT code's match a calculation with all the electrons."}, "notes": ["A Bader charge is not an oxidation state: in a salt it's usually smaller, and in an alloy it also counts how the atoms share the space.", "Our own script averages the atoms' charges, and gives any maximum of the density on a bond between two like atoms of a non-metal or metalloid to those atoms.", "The remaining notes are on the crystal's structure and ground state.", "A crystal with this formula and space group has been made, but this one began from another, predicted structure, and needn't have the same arrangement of atoms.", "Only estimates put some other structures of this formula higher, so one may still be lower. They rest partly on a stored DFT result in VASP's r²SCAN+rVV10, shifted by a fit to the scale of our DFT code's r²SCAN+rVV10, and partly on a structure that a learned potential relaxed, and DFT didn't.", "The gap of a halide in r²SCAN+rVV10 is typically 25 to 35% too narrow, by our tests."], "structure": {"cell": {"a": 8.132, "b": 4.796, "c": 9.482}, "sites": [["Ba", "4c", 0.2361, 0.25, 0.1223], ["Br", "4c", 0.4704, 0.25, 0.828], ["Cl", "4c", 0.3565, 0.25, 0.433]], "relaxed_in": "r²SCAN+rVV10", "starting_structure": "a calculated one from the Alexandria database"}, "values": {"mean_charges_e": {"Ba": 1.59, "Br": -0.79, "Cl": -0.81}, "mean_basin_volumes_Å3": {"Ba": 26.1, "Br": 37.5, "Cl": 28.9}}, "ground_state": {"method": "r²SCAN+rVV10", "program": "our DFT code", "energy_above_hull_meV_per_atom": 0, "magnetic_order": "none"}, "run_times": {"this_property": ["Our DFT code, r²SCAN+rVV10 single point with Bader charges (12 atoms, 108 k-points): 31 s on 4 vCPUs (Intel Xeon)."]}}